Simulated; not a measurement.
{"formula": "Ca5Cu2Ir2O12", "space_group": "P1", "property": "refractive index and optical absorption", "method": {"name": "r²SCAN by independent particles, moved to HSE06's gap, without excitons, local fields, phonons or spin–orbit coupling", "program": "dft", "known_error": "We have no test on magnets, and in our tests on 54 other crystals with direct gaps over 1.2 eV, it missed the refractive index measured below the gap by 3% on average."}, "notes": ["Spin–orbit coupling, which is left out, may change the gap and this spectrum.", "The onsets share the error of HSE06's gap. In our tests on 44 magnetic insulators of 3d metals, HSE06 missed the measured gap, mostly an edge of absorption, by 0.7 eV on average, and was usually too wide.", "Coordinates of k are in the reciprocal axes of the conventional cell.", "The remaining notes are on the crystal's structure and ground state.", "r²SCAN binds monovalent Cu in oxides too weakly against divalent Cu and the metal, by about 0.1 eV for each Cu atom in our test against measurement. So it makes Cu₂O unstable against CuO and Cu, though the real one is stable.", "The ground state's two gaps alone don't show whether spin–orbit coupling has inverted the bands.", "With spin–orbit coupling a gap in r²SCAN is usually too narrow, unless the bands are inverted, so it needn't be nearer the real one than the gap without.", "The magnetic orders were compared without spin–orbit coupling, which is strong on Ir, and can change which is lowest.", "r²SCAN can choose the wrong magnetic order, or give one to a crystal that really has none."], "caution": "Some of these results are doubtful; see the notes after them.", "values": {"refractive_index_at_long_wavelengths": 2.33, "electronic_permittivity": 5.41, "refractive_index_at_589_nm": 2.92, "refractive_index_at_589_nm_by_polarisation": {"at 38° from b": 2.44, "at 34° from a": 3.01, "at 52° from c": 3.25}, "birefringence_at_long_wavelengths": 0.29, "birefringence_at_589_nm": 0.806, "abbe_number": null, "onset_of_direct_absorption_at_1_per_μm_eV": 1.7, "onset_above_band_gap_eV": 0.11, "onset_of_direct_absorption_at_10_per_μm_eV": 2.14, "direct_absorption_at_589_nm_per_μm": 7.6, "efficiency_of_an_ideal_solar_cell_0.5_μm_thick_by_direct_absorption_percent": 26.1}, "structure": {"cell": {"a": 6.436, "b": 6.484, "c": 6.445, "alpha": 91.48, "beta": 92.32, "gamma": 90.63}, "sites": [["Ca", "1a", 0, 0, 0], ["Ca", "1a", 0.1329, 0.852, 0.4837], ["Ca", "1a", 0.4984, 0.117, 0.8649], ["Ca", "1a", 0.6455, 0.6166, 0.6951], ["Ca", "1a", 0.7968, 0.4846, 0.2004], ["Cu", "1a", 0.2163, 0.4745, 0.7552], ["Cu", "1a", 0.5594, 0.0037, 0.4099], ["Ir", "1a", 0.3883, 0.7275, 0.0896], ["Ir", "1a", 0.888, 0.2331, 0.5968], ["O", "1a", 0.1048, 0.6833, 0.1558], ["O", "1a", 0.1752, 0.178, 0.7144], ["O", "1a", 0.2963, 0.7671, 0.7917], ["O", "1a", 0.3531, 0.0189, 0.1841], ["O", "1a", 0.4348, 0.4486, 0.9693], ["O", "1a", 0.4965, 0.7126, 0.3812], ["O", "1a", 0.6001, 0.2873, 0.5042], ["O", "1a", 0.6725, 0.7974, 0.0196], ["O", "1a", 0.7818, 0.9488, 0.6357], ["O", "1a", 0.8199, 0.2993, 0.8843], ["O", "1a", 0.9455, 0.1555, 0.3204], ["O", "1a", 0.9781, 0.5264, 0.5623]], "relaxed_in": "r²SCAN", "starting_structure": "a calculated one from the Materials Project"}, "ground_state": {"method": "r²SCAN", "program": "dft", "energy_above_hull_meV_per_atom": 91, "magnetic_order": "ferrimagnetic"}, "notes_on_the_results": {"notes": ["Every transition is moved up by 1.21 eV, which makes the least direct gap 1.70 eV, as in HSE06. The band gap in HSE06 is 1.59 eV, and without phonons nothing is absorbed between the two.", "The transition across r²SCAN's least direct gap, at a point near k = (−0.13, 0.1, 0.08), is weak: its Kane energy 2|p|²/m is 0.01 eV, as a mean over polarisations. No transition at that point up to 3.0 eV higher has a mean Kane energy of 1 eV.", "Some polarisation reaches 1 per μm at 1.70 eV, and at 1.80 eV all of them do, a spread of 0.10 eV. The first polarisation lies at 32° from b and the last at 16° from a, 79° apart.", "Up to 9 eV, the mean ε₂, smoothed by 0.1 eV, has peaks of 4.8 at 2.4 eV, 3.1 at 3.9 eV and 5.1 at 7.3 eV.", "Light of 589 nm lies above the direct gap, so the index there is the real part of a complex one, which we haven't tested and which can change fast with the wavelength. The mean index doesn't rise from 656 nm to 486, where it is 2.64 and 2.02, so it has no Abbe number.", "Sunlight (AM1.5G) offers 25.9 mA/cm² above the band gap of 1.59 eV, of which a film 500 nm thick on a mirror, with no reflection at its front, absorbs 22.0 by direct transitions. With only the radiative loss of a perfect absorber with that gap, a film's efficiency would be 26.1%. That is as uncertain as the absorption near the edge.", "The shift exceeds the gap that it corrects, so the strength of the absorption near the edge is uncertain. Where that absorption is strong, the index is uncertain too, even at long wavelengths. In a magnet one shift for all transitions is crude, and those within an ion's own shell, which colour many such crystals, are missing. If p, d or f levels of Ir form a band edge, spin–orbit coupling mixes them, which can brighten a weak or forbidden transition, though not one that parity forbids, and can shrink the spread between polarisations.", "HSE06 can hold up moments and open a false gap in a compound of a 4d or 5d metal that is really a metal, as many ruthenates and molybdates are.", "The remaining notes are on the crystal's structure and ground state.", "Its opposed Cu and Ir moments are equal, as in an antiferromagnet, and it counts as ferrimagnetic only because no symmetry relates their sites.", "Without a U, the gap in r²SCAN of a compound with moments on an open d shell can be several times too narrow."]}, "run_times": {"this_property": ["HSE06 single point with band energies (21 atoms, 36 k-points, bands at 7 k-points, spin-polarised): 1.7 min on 16 vCPUs (AMD EPYC).", "r²SCAN single point with independent-particle optics (21 atoms, 144 k-points, 36-point k-mesh for the optics, 192 bands, k·p interpolation between the k-points, spin-polarised): 1.7 min on 16 vCPUs (AMD EPYC).", "r²SCAN single point with independent-particle optics (21 atoms, 144 k-points, 1 k-point for the optics, 60 empty bands, spin-polarised): 2.0 min on 16 vCPUs (AMD EPYC).", "Together these used 86 vCPU-minutes."]}}